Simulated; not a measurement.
{"formula": "Ta3Ru", "space_group": "P4/mmm", "property": "Mössbauer parameters", "of": {"nucleus": "99Ru"}, "method": {"name": "r²SCAN", "program": "dft", "known_error": "In our tests its isomer shifts missed 11 measured ones by 0.06 mm/s on average, of a range of 1.9."}, "notes": ["The parameters are for atoms at rest. Velocities are for the γ ray of 89.4 keV. The coupling is eQVzz, for the excited level's tabulated quadrupole moment Q of +231 mb (Stone, IAEA, INDC(NDS)-0833, 2021).", "The isomer shift is against Ru metal, from the density at the nucleus by a straight line that is fitted to the measured shifts of 11 sites. Four of those are complex ions, which we calculated in salts of our own choice. We haven't compared this nucleus's calculated couplings with measured ones.", "Spin–orbit coupling is left out, which can move the gradients at and beside Ta. In our tests it moved some heavy elements' by next to nothing, and Bi's in Bi₂Se₃ by over half."], "values": {"sites": {"Ru": {"isomer_shift_mm_per_s": -0.05, "quadrupole_coupling_mm_per_s": -0.54, "Vzz_1e21_V_per_m2": -6.93, "asymmetry": 0, "Vzz_axis": "along c"}}}, "structure": {"cell": {"a": 3.201, "c": 6.559}, "sites": [["Ta", "1a", 0, 0, 0], ["Ta", "2h", 0.5, 0.5, 0.2575], ["Ru", "1b", 0, 0, 0.5]], "relaxed_in": "r²SCAN", "starting_structure": "a calculated one from the Alexandria database"}, "ground_state": {"method": "r²SCAN", "program": "dft", "energy_above_hull_meV_per_atom": 0, "magnetic_order": "none"}, "notes_on_the_results": {"notes": ["By Löwdin's projections, Ru's d orbitals hold 7.33 electrons, and dxy + dx²−y² − (dxz + dyz)/2 − dz² is +0.03, with z along the axis of Vzz. These counts move charge from anions to cations, so they compare only between sites with like neighbours, and to about 0.03 electron. A positive imbalance makes Vzz more positive, but uneven p orbitals, which aren't counted, often outweigh it."]}, "run_times": {"this_property": ["r²SCAN single point with electric field gradients (4 atoms, 14,872 k-points): 11 s on 16 vCPUs (AMD EPYC).", "r²SCAN single point with electric field gradients (4 atoms, 5,776 k-points): 16 s on 4 vCPUs (AMD EPYC).", "r²SCAN single point (4 atoms, 3,150 k-points): 14 s on 4 vCPUs (AMD EPYC).", "Together these used 4.9 vCPU-minutes."]}}